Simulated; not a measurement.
{"formula": "Co3Ir", "space_group": "I4/mmm", "property": "relaxed structure and formation energy", "method": {"name": "r²SCAN", "program": "dft", "known_error": "On magnetic metals in our tests, it missed measured formation enthalpies by 0.08 eV per atom and volumes by 2% on average. Its competing phases and elements may have used any of our builds. Put on one zero, their energies agreed within 0.13 meV per atom in nine of ten, but about one magnetic run in fifty ended in another state."}, "notes": ["A learned potential took the relaxation's first steps, and DFT finished it. No distortion of lower symmetry was looked for, except any that an order of spins or orbitals brings, so the crystal may be unstable against one.", "The values with spin–orbit coupling rest on a further run, with no atom moved and the spins started along c. All the others leave it out.", "The hull is built from a list of measured and predicted phases of these elements, in the same method. Most of those were relaxed by a learned potential and then loosely by DFT, which in a few left the potential's cell as it was.", "In our tests the cohesive energies of 22 transition metals missed by 0.4 eV per atom on average, and a compound carries its elements' errors in proportion.", "The states at the Fermi level are averaged over about 0.1 eV.", "A label such as Co1 counts that element's sites, in the structure's order.", "The formation energy is relative to ferromagnetic fcc Co (lower in r²SCAN than its usual form) and fcc Ir.", "r²SCAN puts the magnetic metals Cr, Fe and Co too low in energy beside many of their compounds, so one that has been made can seem unstable, most of all where that element is among its competing phases. In our tests, the formation energies of CoSb, Co₂P, Zr₂Co, HfCo₂, FeGe, FeSi and Cr₃Si lay about 0.1 to 0.2 eV per atom above measured ones, but those of Pt's alloys with Cr or Fe (CrPt₃, FePt, FePt₃ and Fe₃Pt) lay about as far below.", "The magnetic orders were compared without spin–orbit coupling, which is strong on Ir, and can change which is lowest.", "r²SCAN can give a metal moments that are too large, or that the real one lacks, and can choose the wrong order."], "values": {"formation_energy_eV_per_atom": 0.027, "energy_above_hull_meV_per_atom": 27, "cohesive_energy_eV_per_atom": 5.3, "band_gap_eV": 0.0, "states_at_fermi_level_per_eV_per_atom": 0.73, "unenhanced_sommerfeld_coefficient_mJ_per_K2_per_mol_of_atoms": 1.72, "density_g_per_cm3": 12.73, "volume_Å3_per_atom": 12.04, "magnetic_order": "ferromagnetic", "kind_of_order_is_decided_in_this_method": true, "net_moment_μB_per_formula_unit": 6.87, "formation_energy_with_spin_orbit_eV_per_atom": 0.025, "band_gap_with_spin_orbit_eV": 0.0, "states_at_fermi_level_with_spin_orbit_per_eV_per_atom": 0.76, "dimensions_of_bonding": 3, "is_polar": false, "nearest_neighbours_Å": {"Co–Co": 2.57, "Co–Ir": 2.57}, "neighbours": {"Co1": "8 Co at 2.57 Å and 4 Ir at 2.58 Å [cuboctahedron]", "Co2": "8 Co (4 at 2.57 and 4 at 2.58 Å) and 4 Ir at 2.57 Å [cuboctahedron]", "Ir": "12 Co (8 at 2.57 and 4 at 2.58 Å) [cuboctahedron]"}, "shortest_distances_of_other_pairs_Å": {"Ir–Ir": 3.65}, "lowest_mixture_of_other_formulas": [{"formula": "Co", "share_of_atoms": 0.75}, {"formula": "Ir", "share_of_atoms": 0.25}], "energy_above_that_mixture_meV_per_atom": 27}, "structure": {"cell": {"a": 3.649, "c": 7.231}, "sites": [["Co", "2a", 0, 0, 0], ["Co", "4d", 0, 0.5, 0.25], ["Ir", "2b", 0, 0, 0.5]], "relaxed_in": "r²SCAN", "before_relaxation": {"source": "a calculated one from the Alexandria database", "space_group": "I4/mmm", "cell": {"a": 3.634, "c": 7.242}, "sites": [["Co", "2a", 0, 0, 0], ["Co", "4d", 0, 0.5, 0.25], ["Ir", "2b", 0, 0, 0.5]]}}, "notes_on_the_results": {"notes": ["Another structure of this formula, one built by analogy with a form of Mn₃Ir, in space group P6_3/mmc, lies 11 meV per atom below the crystal. That structure has a formation energy of 0.016 eV per atom and 11.8 Å³ per atom, and is listed with 8 atoms in its primitive cell. On its own mesh of k-points, that structure's gap is zero in r²SCAN.", "The relaxed crystal is itself among the listed phases, one built by analogy with a form of Rh₃Ir."]}, "run_times": {"relaxation_and_ground_state": ["The learned potential PET-OMat, first guess at the structure, which DFT may not use (4 atoms): 9 s on 4 vCPUs (AMD EPYC).", "r²SCAN single point, 17 runs: from 6 s (4 atoms, 800 k-points, light settings) to 64 s (8 atoms, 968 k-points, spin-polarised) on 4 vCPUs, summing to 5.0 min.", "r²SCAN single point, 2 runs (8 atoms, 432 k-points, spin-polarised, light settings): 8 to 9 s each on 16 vCPUs.", "r²SCAN relaxation (4 atoms, 864 k-points, spin-polarised, 6 steps): 15 s on 4 vCPUs (AMD EPYC).", "r²SCAN relaxation, 4 runs (spin-polarised): from 11 s (8 atoms, 384 k-points, 6 steps) to 28 s (8 atoms, 384 k-points, 9 steps) on 16 vCPUs, summing to 69 s.", "r²SCAN single point with band energies (4 atoms, 4,500 k-points, bands at 392 k-points, spin-polarised): 15 s on 16 vCPUs (Intel Xeon).", "r²SCAN single point with density of states (4 atoms, 3,456 k-points, spin-polarised): 12 s on 16 vCPUs (AMD EPYC).", "r²SCAN+SOC single point with density of states (4 atoms, 3,456 k-points): 24 s on 16 vCPUs (AMD EPYC).", "Together these used 58 vCPU-minutes."]}}